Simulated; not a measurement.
{"formula": "Cu3PSe2S2", "space_group": "Pmn2_1", "property": "point defect", "of": {"defect": "As on S's site"}, "method": {"name": "r²SCAN supercell at one k-point, searched from several starting structures in PBEsol, corrected for its size, and set against HSE06's band edges", "program": "VASP 6.6.1, with our DFT code for the band edges and the permittivity, and pydefect 0.10.1 for the correction", "known_error": "Twenty-four acceptors' levels were 0.26 eV from measured ones on average, and mostly too deep; formation energies were 0.5 eV off for Schottky and Frenkel pairs, nearly all in halides, and a like calculation of neutral oxygen vacancies was 0.8 eV off."}, "notes": ["Charges from +1 to −1 were calculated, in a supercell of 64 atoms whose images lie 11.6 Å apart. There, at one mean-value k-point, away from Γ, VASP relaxed eight defect structures with PBEsol, and then, with r²SCAN, the best at each charge that the defect held. A relaxation stops, often at its first step in the second functional, once it is predicted to gain under 4 meV more in the first or 8 meV in the second, and that gain is counted. One that runs out of steps may have up to 50 meV left. The size correction (after Kumagai and Oba) uses a static permittivity of 11.4 to 11.8 by axis.", "The remaining notes are on the crystal's structure and ground state.", "r²SCAN puts Cu's and Ag's filled d levels too high, so such a compound's gap is typically 0.6 to 1.1 eV too narrow, and can close."], "caution": "Some of these results are doubtful; see the notes after them.", "values": {"host_band_gap_eV": 1.57, "stable_charges": [0, -1], "transition_levels": [{"charges": "0/-1", "above_valence_band_eV": 0.15, "below_conduction_band_eV": 1.42, "kind": "probably a shallow acceptor"}], "formation_energy_with_fermi_level_at_valence_band_top_eV": {"0": 1.36, "-1": 1.51}, "formation_energy_with_fermi_level_in_mid_gap_eV": 0.73, "growth_for_these_energies": {"favours_the_defect": "most", "chemical_potentials_from_elements_at_0_K_eV": {"As": -0.11, "S": -0.59}, "in_equilibrium_with": ["the phases into which the crystal would decompose, in its place", "solid Cu₃PS₄ from the Materials Project", "solid Cu₃PSe₃S from our own calculations", "solid CuP₂ from the Materials Project", "solid Cu₃Se₂ from the Materials Project", "solid CuAsSe from the Materials Project"]}, "unpaired_electrons": {"0": 1, "-1": 0}}, "structure": {"cell": {"a": 7.371, "b": 6.509, "c": 6.238}, "sites": [["Cu", "2a", 0, 0.1721, 0], ["Cu", "4b", 0.2476, 0.3406, 0.4621], ["P", "2a", 0, 0.8188, 0.492], ["Se", "2a", 0, 0.1435, 0.6127], ["Se", "2a", 0, 0.8241, 0.1311], ["S", "4b", 0.2348, 0.6623, 0.6016]], "relaxed_in": "r²SCAN", "starting_structure": "a calculated one from the Materials Project"}, "ground_state": {"method": "r²SCAN", "program": "our DFT code", "energy_above_hull_meV_per_atom": 19, "magnetic_order": "none"}, "notes_on_the_results": {"notes": ["Aligned by the mean electrostatic potential, HSE06's valence-band top lies 0.56 eV below r²SCAN's, and its conduction-band bottom 0.20 eV above r²SCAN's, whose gap is 0.81 eV with the supercell's settings. Unless it is said below, a deep level stays put while those edges move, so its depth changes by that edge's shift.", "At a charge of 0 the hole has a wide orbital made of the band's own states, so that hole's energy is counted from the valence-band top, and moves with it from r²SCAN to HSE06.", "At a charge of −1, it has 1 P at 2.22 Å and 3 Cu at 2.31 to 2.34 Å, where S had 1 P at 2.12 Å and 3 Cu at 2.25 to 2.32 Å. At a charge of 0, with one unpaired electron and 41% of the atoms' spin on one As and three Cu, it has 1 P at 2.26 Å and 3 Cu at 2.30 to 2.38 Å, where S had 1 P at 2.12 Å and 3 Cu at 2.25 to 2.32 Å.", "These energies put the crystal 19 meV per atom above its competing phases of other formulas, which is within the functional's error, so it is taken as level with them, which narrows the chemical potentials' range or fixes them.", "With the Fermi level at the valence-band top, the formation energy is 1.51 eV at a charge of +1. By these runs that charge is never stable, and in a larger cell the defect may not keep it.", "With the Fermi level less than 0.06 eV below the conduction-band bottom its energy is below zero, so it would form until it had pushed the Fermi level back.", "The level (0/−1) is probably shallow, since nearly all of its depth is the correction for the cell's size. Only the nearest neighbours are listed, so longer bonds may be left out."]}, "run_times": {"this_property": ["Our DFT code, r²SCAN single point (16 atoms, 36 k-points): 16 s on 4 vCPUs (Intel Xeon Platinum 8488C).", "Our DFT code, HSE06 single point with band energies (16 atoms, 54 k-points, bands at 3 k-points): 4.8 min on 16 vCPUs (Intel Xeon).", "Our DFT code, r²SCAN single point with band energies (16 atoms, 64 k-points, bands at 4 k-points): 5 s on 16 vCPUs (AMD EPYC).", "Our DFT code, r²SCAN DFPT Γ-point phonons, permittivity and Born charges with their ground state (16 atoms, 96 k-points, 504-point k-mesh for the density and further k-points of its own for the field's response): 4.5 min on 16 vCPUs (AMD EPYC).", "pydefect, finite-size charge corrections, 8 runs: 2 to 3 s each on 4 vCPUs (AMD EPYC), summing to 18 s.", "Its runs, timed or not, include those on the perfect crystal, and any on an element, but not those behind its hull of competing phases."]}}